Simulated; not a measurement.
{"material": "amorphous Ti₀.₉Zr₀.₁O₂ on GaP", "family": "amorphous insulators on silicon, germanium and other cubic channels", "design": {"channel": "GaP", "host": "Ti", "guest": "Zr", "share": 0.1, "nitrogen": 0}, "what": "one periodic stack of amorphous Ti₀.₉Zr₀.₁O₂ and GaP(001), with two interfaces", "formula": "Ga48Ti36Zr4O92P40", "method": "A stack is periodic, with two abrupt interfaces on GaP(001), and has no native oxide, interlayer, hydrogen or fixed charge. Both of the channel's faces end in Ga. The insulator has just enough extra anions to take the electrons of the faces' cut bonds. The insulator was melted and quenched between the faces by the learned potential PET-MAD, with every mass set to 25 u, under restraints that keep the channel whole, its back bonds free of anions, the anions apart and the film unpolarised. Then r²SCAN relaxed it for up to about eight steps at one k-point, with the channel's inner planes held, and lined up the two sides by the potentials at their atoms. The insulator's edges are medians over 6 cells of the glass alone, which PET-MAD quenched and r²SCAN relaxed. They are from PBE0 with 1/ε∞ of exact exchange, in one snapshot of PET-MAD's zero-point and 300 K vibrations. The channel's edges are HSE06's at r²SCAN's lattice, with the valence edge raised as spin–orbit coupling raises r²SCAN's. The code is our DFT code, but for the channel's lattice and spin–orbit shift and the glass's ε∞, which are VASP's.", "check_against_measurements": {"summary": "This method failed its check, against internal photoemission from one group on 12 channels and photoemission from seven groups on silicon. Between channels, a change in the insulator's conduction edge over the channel's valence edge was 0.68 eV off (root mean square), where 0.5 was allowed and predicting no change gives 0.70. A change of insulator was 0.69 eV off for electrons, against 0.64, and 0.87 for holes, against 0.92. Without silica, both were about twice as far off as predicting no change. Against internal photoemission, the conduction edges of insulators other than silica lay 0.5 eV too low on silicon, on average, and 0.5 eV too high on germanium. Barriers for holes were 0.7 eV too high on average, and Al₂O₃'s and HfO₂'s on silicon 0.9 to 2.3 eV too high. Nine of the alloy channels weren't compared, SiGe among them. The channel's gap, which the barrier for electrons subtracts, is unchecked, as are the density, the permittivity and the bonds.", "properties": {}}, "caveats": ["The potential feels no long-range field, and it sets where the ions near the interface end up, and so the interface's dipole. Melting eight pairs again in r²SCAN moved their mean barriers by up to 0.7 eV, and the standard errors leave that out.", "A stack has a gap if r²SCAN gives it over 0.3 eV at its one k-point. The others are averaged in, and the mean is unsound if they are the majority.", "By our own rule, a cell is partly crystallised if its cations' strongest Bragg peak is over half a perfect crystal's. Glassy ones have 0.15 to 0.4 of it, and some lie between.", "The hybrid's gaps of these glasses can miss those of real films by about 2 eV either way. Silica's is 9.9 eV against a measured 8.9 (Afanas'ev and Stesmans, 2000)."], "this_stack": {"electron_barrier_ev": -0.148, "hole_barrier_ev": 2.747, "r2scan_gap_at_one_k_point_ev": 1.194}, "mean_of_all_stacks": {"electron_barrier_ev": 0.185, "hole_barrier_ev": 2.413, "percent_with_a_gap": 100.0}, "partly_crystallised": false, "strongest_bragg_peak_of_the_cations": 0.252, "mean_atom_of_the_channel_faces": {"bonds_to_insulator_anions": 2.188, "bonds_to_insulator_cations": 0.125, "bonds_along_the_face": 0.0, "share_with_under_four_bonds": 0.0}, "largest_force_left_ev_angstrom": 0.064, "quench_ps": 14.1, "structure_from_learned_potential": {"lattice_angstrom": [[10.9, 0.0, 0.0], [0.0, 10.9, 0.0], [0.0, 0.0, 30.607]], "sites_fractional": [["Ga", 0.9718, 0.9472, 0.4523], ["Ga", 0.2539, 0.2798, 0.4491], ["Ga", 0.0372, 0.5481, 0.4506], ["Ga", 0.261, 0.7518, 0.4465], ["Ga", 0.4742, 0.9709, 0.4422], ["Ga", 0.7128, 0.1922, 0.4474], ["Ga", 0.4919, 0.4851, 0.4552], ["Ga", 0.7332, 0.7543, 0.4394], ["P", 0.118, 0.3856, 0.4039], ["P", 0.3669, 0.1309, 0.4055], ["P", 0.1209, 0.868, 0.4024], ["P", 0.3824, 0.6161, 0.403], ["P", 0.6207, 0.3613, 0.4091], ["P", 0.8764, 0.1095, 0.4061], ["P", 0.6133, 0.8741, 0.3945], ["P", 0.8778, 0.6294, 0.4037], ["Ga", 0.9973, 0.2488, 0.3598], ["Ga", 0.2435, 0.0021, 0.3591], ["Ga", 0.9987, 0.7495, 0.3559], ["Ga", 0.2513, 0.4999, 0.358], ["Ga", 0.4957, 0.2473, 0.3584], ["Ga", 0.7504, 0.9989, 0.3561], ["Ga", 0.4939, 0.7407, 0.3551], ["Ga", 0.7508, 0.4963, 0.3603], ["P", 0.125, 0.125, 0.3116], ["P", 0.375, 0.375, 0.3116], ["P", 0.125, 0.625, 0.3116], ["P", 0.375, 0.875, 0.3116], ["P", 0.625, 0.125, 0.3116], ["P", 0.875, 0.375, 0.3116], ["P", 0.625, 0.625, 0.3116], ["P", 0.875, 0.875, 0.3116], ["Ga", 0.0, 0.0, 0.2671], ["Ga", 0.25, 0.25, 0.2671], ["Ga", 0.0, 0.5, 0.2671], ["Ga", 0.25, 0.75, 0.2671], ["Ga", 0.5, 0.0, 0.2671], ["Ga", 0.75, 0.25, 0.2671], ["Ga", 0.5, 0.5, 0.2671], ["Ga", 0.75, 0.75, 0.2671], ["P", 0.125, 0.375, 0.2226], ["P", 0.375, 0.125, 0.2226], ["P", 0.125, 0.875, 0.2226], ["P", 0.375, 0.625, 0.2226], ["P", 0.625, 0.375, 0.2226], ["P", 0.875, 0.125, 0.2226], ["P", 0.625, 0.875, 0.2226], ["P", 0.875, 0.625, 0.2226], ["Ga", 0.0, 0.25, 0.1781], ["Ga", 0.25, 0.0, 0.1781], ["Ga", 0.0, 0.75, 0.1781], ["Ga", 0.25, 0.5, 0.1781], ["Ga", 0.5, 0.25, 0.1781], ["Ga", 0.75, 0.0, 0.1781], ["Ga", 0.5, 0.75, 0.1781], ["Ga", 0.75, 0.5, 0.1781], ["P", 0.125, 0.125, 0.1335], ["P", 0.375, 0.375, 0.1335], ["P", 0.125, 0.625, 0.1335], ["P", 0.375, 0.875, 0.1335], ["P", 0.625, 0.125, 0.1335], ["P", 0.875, 0.375, 0.1335], ["P", 0.625, 0.625, 0.1335], ["P", 0.875, 0.875, 0.1335], ["Ga", 0.0032, 0.9974, 0.0867], ["Ga", 0.2544, 0.2472, 0.0872], ["Ga", 0.9968, 0.5029, 0.0873], ["Ga", 0.25, 0.7489, 0.0865], ["Ga", 0.4985, 0.0035, 0.0889], ["Ga", 0.7508, 0.2561, 0.0885], ["Ga", 0.5019, 0.4971, 0.0889], ["Ga", 0.755, 0.7465, 0.0885], ["P", 0.1323, 0.3777, 0.0441], ["P", 0.3845, 0.128, 0.0398], ["P", 0.1274, 0.8733, 0.0386], ["P", 0.3795, 0.6194, 0.0431], ["P", 0.6354, 0.3883, 0.0428], ["P", 0.8831, 0.1367, 0.0432], ["P", 0.6273, 0.8804, 0.0464], ["P", 0.8863, 0.6371, 0.0436], ["Ga", 0.0241, 0.2478, 0.9981], ["Ga", 0.2505, 0.0035, 0.9962], ["Ga", 0.0325, 0.7483, 0.9834], ["Ga", 0.2383, 0.5156, 0.9976], ["Ga", 0.5252, 0.2555, 0.9988], ["Ga", 0.743, 0.0218, 0.0055], ["Ga", 0.5073, 0.748, 0.0026], ["Ga", 0.7501, 0.5349, 0.9973], ["Ti", 0.6188, 0.1367, 0.6194], ["O", 0.4153, 0.6599, 0.5461], ["Ti", 0.1763, 0.1568, 0.9203], ["O", 0.1014, 0.5945, 0.9797], ["Ti", 0.5458, 0.4686, 0.6826], ["O", 0.6203, 0.5369, 0.8241], ["O", 0.0944, 0.0976, 0.8737], ["O", 0.6196, 0.6539, 0.4696], ["O", 0.1991, 0.6041, 0.5823], ["O", 0.9786, 0.2533, 0.5612], ["O", 0.3267, 0.2914, 0.5527], ["Ti", 0.0992, 0.1307, 0.8155], ["O", 0.4062, 0.5879, 0.6771], ["Ti", 0.7089, 0.9743, 0.5153], ["O", 0.6091, 0.8455, 0.7209], ["O", 0.1575, 0.6422, 0.4748], ["O", 0.7584, 0.7991, 0.6207], ["O", 0.0256, 0.8038, 0.5978], ["Ti", 0.9009, 0.8597, 0.6467], ["O", 0.8057, 0.4463, 0.9501], ["O", 0.8824, 0.7449, 0.9546], ["Ti", 0.2472, 0.5897, 0.7043], ["O", 0.4564, 0.3156, 0.7642], ["O", 0.8099, 0.652, 0.7504], ["Ti", 0.9242, 0.4117, 0.911], ["O", 0.6565, 0.6586, 0.6791], ["Ti", 0.6148, 0.8249, 0.6573], ["O", 0.275, 0.5019, 0.9361], ["O", 0.4089, 0.3622, 0.6719], ["O", 0.9581, 0.0114, 0.6257], ["O", 0.4801, 0.3543, 0.9527], ["O", 0.521, 0.0788, 0.8183], ["O", 0.0089, 0.546, 0.9017], ["O", 0.2823, 0.169, 0.818], ["O", 0.637, 0.1402, 0.9746], ["O", 0.7054, 0.2878, 0.7987], ["O", 0.6226, 0.4826, 0.6285], ["O", 0.1735, 0.1948, 0.4933], ["O", 0.5397, 0.4722, 0.5166], ["Ti", 0.616, 0.4257, 0.5676], ["O", 0.5463, 0.2821, 0.5883], ["O", 0.7682, 0.2157, 0.6252], ["O", 0.948, 0.5539, 0.592], ["O", 0.1278, 0.7771, 0.9302], ["Ti", 0.405, 0.4169, 0.9072], ["O", 0.6797, 0.609, 0.5664], ["O", 0.0957, 0.542, 0.6795], ["O", 0.1642, 0.019, 0.6777], ["O", 0.1341, 0.0679, 0.5761], ["Ti", 0.5795, 0.3965, 0.7995], ["O", 0.4849, 0.7965, 0.6256], ["O", 0.5824, 0.5156, 0.742], ["O", 0.7758, 0.2034, 0.5033], ["Ti", 0.0186, 0.9491, 0.5611], ["O", 0.6464, 0.6709, 0.9754], ["O", 0.5685, 0.7553, 0.7954], ["O", 0.5848, 0.8959, 0.9316], ["O", 0.3752, 0.8604, 0.469], ["Ti", 0.1831, 0.5648, 0.8001], ["O", 0.3563, 0.9261, 0.7503], ["O", 0.9191, 0.1642, 0.8082], ["O", 0.3902, 0.826, 0.969], ["O", 0.2862, 0.4379, 0.8187], ["Ti", 0.7304, 0.0105, 0.7174], ["Ti", 0.4151, 0.9051, 0.9168], ["Ti", 0.5729, 0.6791, 0.5266], ["Ti", 0.0853, 0.6527, 0.6224], ["O", 0.3037, 0.1799, 0.7281], ["O", 0.7834, 0.9642, 0.9497], ["O", 0.6233, 0.8446, 0.5298], ["Ti", 0.2843, 0.3224, 0.7748], ["O", 0.2231, 0.6735, 0.7544], ["O", 0.4815, 0.0757, 0.9013], ["Ti", 0.9545, 0.4331, 0.5491], ["O", 0.9412, 0.4883, 0.4965], ["O", 0.3365, 0.4147, 0.4786], ["O", 0.0518, 0.9284, 0.5052], ["O", 0.8947, 0.3785, 0.852], ["O", 0.8379, 0.4631, 0.6687], ["O", 0.1369, 0.1306, 0.9811], ["O", 0.8649, 0.0174, 0.5472], ["O", 0.5561, 0.0803, 0.729], ["Ti", 0.0915, 0.1199, 0.6395], ["Ti", 0.3001, 0.4615, 0.5398], ["O", 0.2444, 0.4442, 0.7369], ["O", 0.8037, 0.1529, 0.7153], ["Ti", 0.9429, 0.3502, 0.7963], ["Ti", 0.1641, 0.2282, 0.5491], ["Ti", 0.8405, 0.2853, 0.6804], ["O", 0.6115, 0.0551, 0.4721], ["O", 0.1368, 0.409, 0.543], ["Ti", 0.4223, 0.1739, 0.8531], ["O", 0.8554, 0.9051, 0.7003], ["O", 0.4577, 0.1503, 0.6471], ["Ti", 0.6475, 0.0538, 0.9211], ["O", 0.929, 0.6899, 0.664], ["O", 0.2227, 0.715, 0.6537], ["Zr", 0.3648, 0.6536, 0.6132], ["O", 0.4936, 0.3268, 0.8528], ["O", 0.9915, 0.2382, 0.6657], ["O", 0.7237, 0.9935, 0.7803], ["O", 0.7311, 0.1068, 0.8729], ["Ti", 0.4799, 0.2165, 0.7081], ["O", 0.1176, 0.0168, 0.7741], ["O", 0.2732, 0.0119, 0.9342], ["O", 0.022, 0.5139, 0.7826], ["Ti", 0.6513, 0.6752, 0.7453], ["Ti", 0.7533, 0.1315, 0.8149], ["Zr", 0.5215, 0.9345, 0.7765], ["O", 0.7791, 0.3803, 0.5608], ["Ti", 0.7352, 0.7846, 0.9378], ["Ti", 0.1515, 0.6272, 0.9117], ["O", 0.6564, 0.9967, 0.6564], ["Ti", 0.5576, 0.6752, 0.8563], ["O", 0.4778, 0.5608, 0.8905], ["O", 0.2147, 0.2388, 0.6217], ["O", 0.4361, 0.8081, 0.8701], ["Zr", 0.9373, 0.5458, 0.7188], ["O", 0.3888, 0.4673, 0.595], ["O", 0.0241, 0.2896, 0.9378], ["Ti", 0.3773, 0.2894, 0.6174], ["O", 0.2996, 0.2541, 0.9003], ["O", 0.6567, 0.0779, 0.5666], ["O", 0.6196, 0.3103, 0.6943], ["O", 0.6957, 0.7241, 0.8838], ["Ti", 0.8176, 0.1915, 0.5588], ["O", 0.1857, 0.6424, 0.8508], ["O", 0.8822, 0.3721, 0.7394], ["O", 0.1024, 0.2881, 0.7899], ["Ti", 0.2369, 0.0278, 0.7321], ["O", 0.8151, 0.8816, 0.473], ["Zr", 0.7796, 0.6004, 0.6256]]}, "structure_after_r2scan": {"lattice_angstrom": [[10.9, 0.0, 0.0], [0.0, 10.9, 0.0], [0.0, 0.0, 30.607]], "sites_fractional": [["Ga", 0.9699, 0.9481, 0.4513], ["Ga", 0.2537, 0.2795, 0.4481], ["Ga", 0.0374, 0.5475, 0.4499], ["Ga", 0.2597, 0.7515, 0.4467], ["Ga", 0.4736, 0.9702, 0.4419], ["Ga", 0.7114, 0.1946, 0.4469], ["Ga", 0.4924, 0.4868, 0.4536], ["Ga", 0.7331, 0.754, 0.4388], ["P", 0.1175, 0.3856, 0.4033], ["P", 0.3673, 0.1311, 0.4055], ["P", 0.1204, 0.8686, 0.4025], ["P", 0.3814, 0.6169, 0.4027], ["P", 0.6204, 0.3615, 0.4081], ["P", 0.8755, 0.111, 0.4064], ["P", 0.6129, 0.8743, 0.3942], ["P", 0.8781, 0.6294, 0.4035], ["Ga", 0.9973, 0.2488, 0.3594], ["Ga", 0.2439, 0.0017, 0.3587], ["Ga", 0.999, 0.7494, 0.3557], ["Ga", 0.2506, 0.4997, 0.3576], ["Ga", 0.4961, 0.2473, 0.3579], ["Ga", 0.7506, 0.9993, 0.356], ["Ga", 0.4935, 0.7406, 0.3547], ["Ga", 0.7507, 0.4961, 0.3599], ["P", 0.125, 0.125, 0.3116], ["P", 0.375, 0.375, 0.3116], ["P", 0.125, 0.625, 0.3116], ["P", 0.375, 0.875, 0.3116], ["P", 0.625, 0.125, 0.3116], ["P", 0.875, 0.375, 0.3116], ["P", 0.625, 0.625, 0.3116], ["P", 0.875, 0.875, 0.3116], ["Ga", 0.0, 0.0, 0.2671], ["Ga", 0.25, 0.25, 0.2671], ["Ga", 0.0, 0.5, 0.2671], ["Ga", 0.25, 0.75, 0.2671], ["Ga", 0.5, 0.0, 0.2671], ["Ga", 0.75, 0.25, 0.2671], ["Ga", 0.5, 0.5, 0.2671], ["Ga", 0.75, 0.75, 0.2671], ["P", 0.125, 0.375, 0.2226], ["P", 0.375, 0.125, 0.2226], ["P", 0.125, 0.875, 0.2226], ["P", 0.375, 0.625, 0.2226], ["P", 0.625, 0.375, 0.2226], ["P", 0.875, 0.125, 0.2226], ["P", 0.625, 0.875, 0.2226], ["P", 0.875, 0.625, 0.2226], ["Ga", 0.0, 0.25, 0.1781], ["Ga", 0.25, 0.0, 0.1781], ["Ga", 0.0, 0.75, 0.1781], ["Ga", 0.25, 0.5, 0.1781], ["Ga", 0.5, 0.25, 0.1781], ["Ga", 0.75, 0.0, 0.1781], ["Ga", 0.5, 0.75, 0.1781], ["Ga", 0.75, 0.5, 0.1781], ["P", 0.125, 0.125, 0.1335], ["P", 0.375, 0.375, 0.1335], ["P", 0.125, 0.625, 0.1335], ["P", 0.375, 0.875, 0.1335], ["P", 0.625, 0.125, 0.1335], ["P", 0.875, 0.375, 0.1335], ["P", 0.625, 0.625, 0.1335], ["P", 0.875, 0.875, 0.1335], ["Ga", 0.0036, 0.9976, 0.0868], ["Ga", 0.2548, 0.2454, 0.0872], ["Ga", 0.9972, 0.502, 0.0875], ["Ga", 0.2479, 0.7504, 0.0868], ["Ga", 0.4975, 0.0048, 0.0887], ["Ga", 0.7505, 0.2558, 0.0883], ["Ga", 0.501, 0.4983, 0.0888], ["Ga", 0.7539, 0.7475, 0.0888], ["P", 0.1313, 0.3751, 0.0441], ["P", 0.3814, 0.1249, 0.0385], ["P", 0.1249, 0.8725, 0.0383], ["P", 0.3772, 0.6217, 0.0429], ["P", 0.6335, 0.388, 0.0423], ["P", 0.8824, 0.1356, 0.0426], ["P", 0.6274, 0.8814, 0.0465], ["P", 0.8815, 0.6338, 0.043], ["Ga", 0.0256, 0.2429, 0.9979], ["Ga", 0.2557, 0.9907, 0.9932], ["Ga", 0.0193, 0.7413, 0.9871], ["Ga", 0.236, 0.5141, 0.9985], ["Ga", 0.5227, 0.253, 0.999], ["Ga", 0.742, 0.0209, 0.0046], ["Ga", 0.5018, 0.756, 0.0032], ["Ga", 0.7422, 0.5349, 0.9959], ["Ti", 0.6137, 0.1378, 0.6176], ["O", 0.4095, 0.6562, 0.5437], ["Ti", 0.1694, 0.1572, 0.9198], ["O", 0.0996, 0.5932, 0.98], ["Ti", 0.542, 0.4707, 0.6808], ["O", 0.6112, 0.5354, 0.8225], ["O", 0.087, 0.1031, 0.8721], ["O", 0.6189, 0.6535, 0.4686], ["O", 0.1936, 0.6083, 0.5812], ["O", 0.9753, 0.2564, 0.5606], ["O", 0.3236, 0.2913, 0.5509], ["Ti", 0.0971, 0.1338, 0.8139], ["O", 0.4008, 0.5873, 0.6748], ["Ti", 0.7081, 0.9739, 0.5135], ["O", 0.6039, 0.8465, 0.7195], ["O", 0.1594, 0.638, 0.4746], ["O", 0.7534, 0.8014, 0.6191], ["O", 0.0218, 0.8086, 0.5975], ["Ti", 0.895, 0.8632, 0.6456], ["O", 0.8012, 0.4476, 0.9486], ["O", 0.8751, 0.7403, 0.9534], ["Ti", 0.2416, 0.5885, 0.7022], ["O", 0.4487, 0.3177, 0.7617], ["O", 0.8035, 0.6541, 0.7488], ["Ti", 0.9215, 0.4103, 0.9109], ["O", 0.6509, 0.6602, 0.6774], ["Ti", 0.6102, 0.8262, 0.656], ["O", 0.2739, 0.5036, 0.937], ["O", 0.4071, 0.3621, 0.6696], ["O", 0.9487, 0.0155, 0.6234], ["O", 0.4793, 0.3525, 0.9521], ["O", 0.4944, 0.0712, 0.8169], ["O", 0.0063, 0.5449, 0.9021], ["O", 0.2723, 0.1784, 0.8169], ["O", 0.6361, 0.1397, 0.9738], ["O", 0.6976, 0.287, 0.7981], ["O", 0.618, 0.485, 0.6268], ["O", 0.1687, 0.197, 0.4919], ["O", 0.5393, 0.4718, 0.5147], ["Ti", 0.6139, 0.4284, 0.5658], ["O", 0.5434, 0.2836, 0.5866], ["O", 0.7622, 0.2184, 0.6241], ["O", 0.944, 0.5583, 0.5908], ["O", 0.1181, 0.7775, 0.9326], ["Ti", 0.3995, 0.4159, 0.9082], ["O", 0.6738, 0.612, 0.565], ["O", 0.0878, 0.5468, 0.6774], ["O", 0.1533, 0.0208, 0.6754], ["O", 0.1284, 0.07, 0.5746], ["Ti", 0.5708, 0.3955, 0.7985], ["O", 0.4816, 0.7962, 0.6237], ["O", 0.5761, 0.5181, 0.7399], ["O", 0.7687, 0.2146, 0.5034], ["Ti", 0.0155, 0.9508, 0.5593], ["O", 0.6385, 0.673, 0.9748], ["O", 0.5608, 0.7549, 0.7937], ["O", 0.5797, 0.8971, 0.9317], ["O", 0.3762, 0.8589, 0.4689], ["Ti", 0.1742, 0.5752, 0.8019], ["O", 0.3501, 0.9226, 0.7449], ["O", 0.9169, 0.1671, 0.8056], ["O", 0.3833, 0.8466, 0.972], ["O", 0.2781, 0.4472, 0.8131], ["Ti", 0.7226, 0.0132, 0.7165], ["Ti", 0.4126, 0.9114, 0.9155], ["Ti", 0.5679, 0.6815, 0.5248], ["Ti", 0.0807, 0.657, 0.6217], ["O", 0.2987, 0.1785, 0.726], ["O", 0.7799, 0.9624, 0.9484], ["O", 0.6191, 0.8455, 0.528], ["Ti", 0.2755, 0.3263, 0.7703], ["O", 0.2205, 0.6687, 0.7532], ["O", 0.4792, 0.0769, 0.9007], ["Ti", 0.9535, 0.4351, 0.5484], ["O", 0.9395, 0.4871, 0.4955], ["O", 0.3355, 0.4149, 0.4776], ["O", 0.0505, 0.9238, 0.5042], ["O", 0.8947, 0.3772, 0.8514], ["O", 0.8313, 0.4659, 0.6677], ["O", 0.1374, 0.1252, 0.9799], ["O", 0.8644, 0.0234, 0.5433], ["O", 0.5486, 0.0816, 0.7272], ["Ti", 0.0825, 0.1238, 0.6376], ["Ti", 0.2972, 0.464, 0.5373], ["O", 0.2388, 0.4349, 0.7285], ["O", 0.7962, 0.1554, 0.7147], ["Ti", 0.9399, 0.3545, 0.7952], ["Ti", 0.1605, 0.2303, 0.5477], ["Ti", 0.832, 0.2887, 0.6797], ["O", 0.6125, 0.0562, 0.4713], ["O", 0.1348, 0.4111, 0.542], ["Ti", 0.4112, 0.1755, 0.8527], ["O", 0.8478, 0.9081, 0.6991], ["O", 0.4521, 0.1506, 0.6447], ["Ti", 0.646, 0.054, 0.9207], ["O", 0.9228, 0.6936, 0.6626], ["O", 0.2193, 0.7172, 0.6528], ["Zr", 0.3594, 0.6548, 0.6113], ["O", 0.485, 0.3262, 0.851], ["O", 0.9831, 0.2421, 0.6641], ["O", 0.7118, 0.9981, 0.7794], ["O", 0.725, 0.1055, 0.8706], ["Ti", 0.4734, 0.2177, 0.7062], ["O", 0.1168, 0.0181, 0.7726], ["O", 0.2668, 0.012, 0.9296], ["O", 0.0167, 0.5177, 0.7816], ["Ti", 0.6448, 0.6772, 0.7436], ["Ti", 0.7538, 0.1337, 0.8136], ["Zr", 0.5112, 0.9334, 0.7745], ["O", 0.7774, 0.3858, 0.5613], ["Ti", 0.7287, 0.783, 0.9372], ["Ti", 0.1461, 0.6301, 0.9142], ["O", 0.6507, 0.9989, 0.6553], ["Ti", 0.5498, 0.675, 0.8556], ["O", 0.4722, 0.5592, 0.889], ["O", 0.2102, 0.2395, 0.6201], ["O", 0.432, 0.8092, 0.8702], ["Zr", 0.9315, 0.549, 0.7177], ["O", 0.3821, 0.4679, 0.5932], ["O", 0.0223, 0.2884, 0.9376], ["Ti", 0.3727, 0.2904, 0.6149], ["O", 0.2938, 0.257, 0.9001], ["O", 0.6563, 0.0776, 0.5655], ["O", 0.6156, 0.3115, 0.6929], ["O", 0.6872, 0.7238, 0.8825], ["Ti", 0.8137, 0.1947, 0.558], ["O", 0.1828, 0.6495, 0.8526], ["O", 0.8767, 0.3755, 0.7384], ["O", 0.0969, 0.2905, 0.7866], ["Ti", 0.2305, 0.0268, 0.7292], ["O", 0.8138, 0.8811, 0.4724], ["Zr", 0.7758, 0.6021, 0.6236]]}, "definitions": "The barrier for holes is the channel's valence edge less the insulator's, and that for electrons is the insulator's conduction edge less the channel's. By our own rule, the glass's valence edge passes over one filled level for every 20 anions, which in oxides usually puts it 0.2 to 0.7 eV under the highest, and with nitrogen can put it further. Its conduction edge passes over up to as many empty levels that are spread over fewer than ten atoms.", "run_times": ["r²SCAN and HSE06 on the channel's crystal in our DFT code (8 atoms): 15 s on 16 vCPUs (AMD EPYC).", "melt, quench and vibrations of the glass with PET-MAD, 6 runs (102 atoms): 1,871 to 3,181 s each on 4 vCPUs (AMD EPYC).", "r²SCAN relaxation of the glass in our DFT code, 6 runs (102 atoms): 281 to 571 s each on 16 vCPUs (AMD EPYC, Intel Xeon).", "levels of the glass in our DFT code, once with HSE06 and twice with dielectric-dependent PBE0, 6 runs (102 atoms): 290 to 470 s each on 16 vCPUs (AMD EPYC, Intel Xeon).", "melt and quench of the insulator on the channel with PET-MAD, 10 runs (220 atoms): 668 to 1,738 s each on 16 vCPUs (AMD EPYC, Intel Xeon).", "r²SCAN relaxation of the stack in our DFT code, 10 runs (220 atoms): 208 to 366 s each on 16 vCPUs (Intel Xeon)."]}